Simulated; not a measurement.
{"formula": "Tl2Ac2ZrSe6", "space_group": "C2/m", "property": "orbital make-up of the electronic states", "method": {"name": "r²SCAN+rVV10, with Löwdin's projections of the states", "program": "our DFT code", "known_error": "In our tests on 61 crystals, our DFT code and VASP agreed within 0.05 eV on a centre and 1 point on a share nine times in ten, but another choice of orbitals often changes a share by 10 to 60% of itself, and typically moves a centre by 0.1 eV, or by 0.3 for an early metal's d and 0.7 for a metal's p."}, "notes": ["Our DFT code projects the states on free atoms' orbitals, made orthogonal by Löwdin's method, and our own script averages over energy, so counts and shares are approximate.", "A shell's centre is the mean energy of the middle 80% of its filled states, over all its element's atoms, and its marks are the means around their 10% and 90% points. Its count includes its share of the bonds, so a formally empty shell has one too.", "Energies are from the valence-band top, and states are counted down to −12 eV, or −17 for Tl 6s, Tl 6p, Ac 6d, Zr 4d and Se 4p. A shell may have gaps between its marks, so its centre is a mean and needn't be a level. Weight in a distant band can pull a mark far out, and the centre too.", "The shares of the highest filled and the lowest empty state are means over any states that are degenerate with them. Those within 0.3 eV can differ, since a flatter band nearby can outweigh that state.", "The rest of the states lies in shells that aren't named, such as most elements' outer s, or in no orbital, as between the atoms. Most metals' empty p shells aren't projected on, so their neighbours' counts and shares take in part of that weight.", "The d shell of Ac is wide enough to take in part of the neighbours' states, so its weight in the filled states can be too high.", "The f shell of Ac is empty in the free atom, so its count is mixed in from other states, and its weight in the filled states depends much on the projection.", "These states are calculated without spin–orbit coupling, which would split Se 4p and Tl 6p.", "The remaining notes are on the crystal's structure and ground state.", "The gap in r²SCAN+rVV10 is typically 20 to 30% too narrow, by our tests."], "values": {"filled_shells": {"Tl 6s": {"electrons_per_atom": 1.9, "centre_eV": -4.45, "lower_mark_eV": -5.6, "upper_mark_eV": -0.9}, "Tl 6p": {"electrons_per_atom": 0.9, "centre_eV": null, "lower_mark_eV": null, "upper_mark_eV": -1.3}, "Ac 6d": {"electrons_per_atom": 1.8, "centre_eV": null, "lower_mark_eV": null, "upper_mark_eV": -1.3}, "Ac 5f": {"electrons_per_atom": 0.4, "centre_eV": -2.45, "lower_mark_eV": -9.4, "upper_mark_eV": -0.8}, "Zr 4d": {"electrons_per_atom": 2.6, "centre_eV": null, "lower_mark_eV": null, "upper_mark_eV": -1.5}, "Se 4p": {"electrons_per_atom": 4.6, "centre_eV": -2.07, "lower_mark_eV": -3.7, "upper_mark_eV": -0.9}}, "shares_within_0.3_eV_of_the_valence_band_top_percent": {"Se 4p": 71, "Tl 6s": 19, "Ac 5f": 3, "Tl 6p": 2, "Zr 4d": 2, "Ac 6d": 1, "the rest": 2}, "shares_within_0.3_eV_of_the_conduction_band_bottom_percent": {"Zr 4d": 57, "Ac 6d": 19, "Se 4p": 10, "Tl 6p": 6, "Ac 5f": 2, "the rest": 6}, "shares_of_the_highest_filled_state_percent": {"Se 4p": 71, "Tl 6s": 21, "Ac 5f": 4, "Tl 6p": 1, "Ac 6d": 1, "the rest": 2}, "shares_of_the_lowest_empty_state_percent": {"Zr 4d": 50, "Ac 6d": 25, "Se 4p": 11, "Tl 6p": 3, "Ac 5f": 1, "the rest": 9}}, "structure": {"cell": {"a": 7.573, "b": 12.9, "c": 7.898, "beta": 108.93}, "sites": [["Tl", "4g", 0, 0.1715, 0], ["Ac", "4h", 0, 0.3339, 0.5], ["Zr", "2c", 0, 0, 0.5], ["Se", "4i", 0.2193, 0, 0.2843], ["Se", "8j", 0.2222, 0.1486, 0.711]], "relaxed_in": "r²SCAN+rVV10", "starting_structure": "a calculated one from the Alexandria database"}, "ground_state": {"method": "r²SCAN+rVV10", "program": "our DFT code", "energy_above_hull_meV_per_atom": 99, "magnetic_order": "none"}, "notes_on_the_results": {"notes": ["Part of Tl 6p lies far down, among the s bands, which pull its lower mark down to −12.5 eV, and can pull its centre too, which comes out at −4.06 eV, so neither is given as a value.", "Part of Ac 6d lies far down, among the s bands, which pull its lower mark down to −12.2 eV, and can pull its centre too, which comes out at −3.80 eV, so neither is given as a value.", "Part of Zr 4d lies far down, among the s bands, which pull its lower mark down to −8.2 eV, and can pull its centre too, which comes out at −2.74 eV, so neither is given as a value."]}, "run_times": {"this_property": ["Our DFT code, r²SCAN+rVV10 single point with density of states (11 atoms, 4×4×4 k-mesh, 648-point k-mesh for the density of states): 1.9 min on 16 vCPUs (Intel Xeon)."]}}